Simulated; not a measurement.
{"formula": "Ba2YFeO5", "space_group": "P2_1/c", "property": "band gap and magnetic moments under pressure", "method": {"name": "r²SCAN+U (U = 2.5 eV on Fe), from cells of slightly less and more volume with the shape and atoms relaxed, at 0 K", "program": "dft", "known_error": "In our tests of r²SCAN on nine mostly stiff crystals without moments, the gap's dE/d ln V was on average 1.0 eV from the measured one and its dE/dP 7 meV per GPa, though a soft crystal's error per GPa can be many times that, and those tests say nothing of a magnet's slopes."}, "notes": ["The remaining notes are on the crystal's structure and ground state.", "In our tests on oxides, the gap in r²SCAN with a U missed measured ones by 0.5 eV on average, and was about as often too wide as too narrow.", "r²SCAN+U can choose the wrong magnetic order, or give one to a crystal that really has none."], "caution": "Some of these results are doubtful; see the notes after them.", "values": {"gap_slope_with_pressure_meV_per_GPa": 2.1, "gap_slope_with_log_volume_eV": -0.15, "least_direct_gap_slope_with_log_volume_eV": -0.55, "log_moment_slope_with_log_volume": 0.04, "hydrostatic_bulk_modulus_GPa": 73.0}, "structure": {"cell": {"a": 7.837, "b": 6.085, "c": 14.631, "beta": 120.41}, "sites": [["Ba", "4e", 0.1127, 0.241, 0.1184], ["Ba", "4e", 0.366, 0.738, 0.3479], ["Y", "4e", 0.138, 0.2516, 0.87], ["Fe", "4e", 0.3411, 0.7353, 0.0837], ["O", "4e", 0.0289, 0.5507, 0.7751], ["O", "4e", 0.1588, 0.735, 0.6314], ["O", "4e", 0.2555, 0.5492, 0.4761], ["O", "4e", 0.2899, 0.046, 0.5212], ["O", "4e", 0.3858, 0.2343, 0.8226]], "relaxed_in": "r²SCAN+U (U = 2.5 eV on Fe)", "starting_structure": "a calculated one from the Materials Project"}, "ground_state": {"method": "r²SCAN+U", "program": "dft", "energy_above_hull_meV_per_atom": 0, "band_gap_eV": 3.27, "magnetic_order": "antiferromagnetic"}, "notes_on_the_results": {"notes": ["With 2% less and more volume (steps of 0.02 in ln V), and the shape and atoms relaxed, in the same magnetic order, the pressure changes by +1.53 and −1.39 GPa, which is a bulk modulus of 73.0 GPa. Each 1% of volume changes a by 0.53%, b by 0.22% and c by 0.57%, and the angles too.", "The r²SCAN+U gap changes by 0 meV when squeezed and by −6 meV when stretched, so dE/d ln V is −0.15 eV and dE/dP is 2.1 meV per GPa. The two sides differ, so that slope is rough.", "The least direct gap changes by +11 meV when squeezed and by −11 meV when stretched, so its dE/d ln V is −0.55 eV and its dE/dP is 7.6 meV per GPa.", "The integral of the spin density's size, which is 0.56 μB per atom, changes by −0.08% when squeezed and by +0.07% when stretched, so d ln m/d ln V is 0.04.", "A slope of under 1 eV in the volume is within the method's error, so even its sign is unsure."]}, "run_times": {"this_property": ["r²SCAN+U relaxation in a fixed cell, 11 runs (72 atoms, 36 k-points, spin-polarised): from 3.9 min to 7.2 min (both of those: 4 steps) on 16 vCPUs, summing to 62 min.", "r²SCAN+U single point with band energies, 3 runs (72 atoms, 36 k-points, spin-polarised): from 2.5 min (bands at 36 k-points) to 4.4 min (bands at 72 k-points) on 16 vCPUs (AMD EPYC), summing to 10 min.", "Together these used 19 vCPU-hours."]}}